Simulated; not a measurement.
{"formula": "Li2SrThSe4", "space_group": "P2/m", "property": "spin–orbit splittings at the band edges", "method": {"name": "r²SCAN with spin–orbit coupling", "program": "dft", "known_error": "In our tests on 11 semiconductors with no atom heavier than tellurium, r²SCAN's split-off energies were typically 5% under the measured ones (in Carrier and Wei, arXiv:cond-mat/0403409), while its gaps are usually too narrow, and its spin splittings have had only one test against measurement (Sakano et al., arXiv:1205.3005)."}, "notes": ["The bands, and so the gap, were made self-consistent with spin–orbit coupling, with no atom moved.", "The crystal has an inversion, which with time reversal keeps every level twofold, so no band's spins are split.", "The remaining notes are on the crystal's structure and ground state.", "The gap in r²SCAN+rVV10 is typically 20 to 30% too narrow, by our tests."], "values": {"r²SCAN_gap_without_the_coupling_eV": 2.05, "r²SCAN_gap_with_the_coupling_eV": 2.01, "valence_top_at": "Γ", "conduction_bottom_at": "Γ", "valence_spin_splitting_meV": 0, "valence_spin_splitting_coefficient_α_eV_Å": 0, "conduction_spin_splitting_meV": 0, "conduction_spin_splitting_coefficient_α_eV_Å": 0}, "structure": {"cell": {"a": 6.883, "b": 4.263, "c": 7.371, "beta": 110.11}, "sites": [["Li", "1a", 0, 0, 0], ["Li", "1f", 0, 0.5, 0.5], ["Sr", "1e", 0.5, 0.5, 0], ["Th", "1g", 0.5, 0, 0.5], ["Se", "2m", 0.2394, 0, 0.7316], ["Se", "2n", 0.2396, 0.5, 0.2612]], "relaxed_in": "r²SCAN+rVV10", "starting_structure": "a calculated one from the Alexandria database"}, "ground_state": {"method": "r²SCAN+rVV10", "program": "dft", "energy_above_hull_meV_per_atom": 62, "magnetic_order": "none"}, "notes_on_the_results": {"notes": ["Without the coupling, neither edge is a threefold level that lies clear of the other bands, so no split-off energy is given."]}, "run_times": {"this_property": ["r²SCAN single point, 2 runs (8 atoms): 12 s (48 k-points) and 23 s (200 k-points) on 4 vCPUs (Intel Xeon).", "r²SCAN single point with band energies, 4 runs (8 atoms, 48 k-points): from 11 s (bands at 6 k-points) to 30 s (bands at 114 k-points) on 4 vCPUs (Intel Xeon), summing to 65 s.", "r²SCAN+SOC single point with band energies (8 atoms, 48 k-points, with a search for the band edges over many further k-points): 9 s on 16 vCPUs (Intel Xeon).", "Together these used 9.1 vCPU-minutes."]}}